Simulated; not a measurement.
{"formula": "Sr5Al2Sb6", "space_group": "Pbam", "property": "relaxed structure and formation energy", "method": {"name": "r²SCAN+rVV10", "program": "dft"}, "notes": ["A learned potential took the relaxation's first steps, and DFT finished it. No distortion of lower symmetry was looked for, except any that an order of spins or orbitals brings, so the crystal may be unstable against one.", "The values with spin–orbit coupling rest on a further run, with no atom moved. All the others leave it out.", "The hull is built from a list of measured and predicted phases of these elements, in the same method. Most of those were relaxed by a learned potential and then loosely by DFT, which in a few left the potential's cell as it was.", "A label such as Sr1 counts that element's sites, in the structure's order.", "The formation energy is relative to fcc Sr (ferromagnetic in r²SCAN+rVV10, unlike the real metal; the moments lower that metal by about 8 meV per Sr atom), fcc Al and rhombohedral Sb."], "caution": "Some of these results are doubtful; see the notes after them.", "values": {"formation_energy_eV_per_atom": -0.993, "energy_above_hull_meV_per_atom": 0, "cohesive_energy_eV_per_atom": 3.61, "band_gap_eV": 0.33, "gap_is_direct": true, "least_direct_gap_eV": 0.33, "density_g_per_cm3": 4.8, "volume_Å3_per_atom": 32.56, "magnetic_order": "none", "formation_energy_with_spin_orbit_eV_per_atom": -0.993, "band_gap_with_spin_orbit_eV": 0.28, "least_direct_gap_with_spin_orbit_eV": 0.28, "dimensions_of_bonding": 3, "is_polar": false, "nearest_neighbours_Å": {"Al–Sb": 2.69, "Sb–Sb": 2.87, "Sr–Sb": 3.29}, "neighbours": {"Sr1": "6 Sb (4 at 3.36 and 2 at 3.40 Å) and 2 Sr at 3.82 Å", "Sr2": "6 Sb at 3.29 to 3.34 Å, 2 Sr at 3.82 and 3.99 Å and 2 Al at 3.82 Å", "Sr3": "7 Sb at 3.35 to 3.59 Å, 2 Al at 3.65 Å and 1 Sr at 3.99 Å", "Al": "4 Sb (1 at 2.69, 2 at 2.76 and 1 at 2.87 Å) and 4 Sr (2 at 3.65 and 2 at 3.82 Å)", "Sb1": "2 Al at 2.76 Å (112° apart) and 4 Sr at 3.29 to 3.59 Å", "Sb2": "1 Sb at 2.87 Å, 1 Al at 2.87 Å (Sb–Sb–Al 117°) and 6 Sr (2 at 3.34, 2 at 3.45 and 2 at 3.51 Å)", "Sb3": "1 Al at 2.69 Å and 6 Sr (2 at 3.32, 2 at 3.35 and 2 at 3.36 Å)"}, "lowest_mixture_of_other_formulas": [{"formula": "Sr3AlSb3", "space_group": "Cmce", "share_of_atoms": 0.431, "formation_energy_eV_per_atom": -1.076, "structure_is_from": "the Materials Project"}, {"formula": "Sr3Al2Sb4", "space_group": "C2/c", "share_of_atoms": 0.415, "formation_energy_eV_per_atom": -0.893, "structure_is_by_analogy": true}, {"formula": "Sr2Sb3", "space_group": "P2_1/c", "share_of_atoms": 0.154, "formation_energy_eV_per_atom": -0.97, "structure_is_from": "the Materials Project"}], "energy_above_that_mixture_meV_per_atom": -9}, "measured": ["Measured on Sr5Al2Sb6 (orthorhombic, Pnma): density 4.83 g/cm³ (X-ray density)."], "structure": {"cell": {"a": 12.692, "b": 14.584, "c": 4.573}, "sites": [["Sr", "2a", 0, 0, 0], ["Sr", "4g", 0.0906, 0.2498, 0], ["Sr", "4g", 0.1726, 0.5139, 0], ["Al", "4h", 0.1728, 0.709, 0.5], ["Sb", "4g", 0.1614, 0.8141, 0], ["Sb", "4h", 0.0138, 0.4024, 0.5], ["Sb", "4h", 0.1596, 0.0958, 0.5]], "relaxed_in": "r²SCAN+rVV10", "before_relaxation": {"source": "a calculated one from the Alexandria database", "space_group": "Pbam", "cell": {"a": 12.805, "b": 14.736, "c": 4.614}, "sites": [["Sr", "2a", 0, 0, 0], ["Sr", "4g", 0.0918, 0.2499, 0], ["Sr", "4g", 0.1717, 0.5156, 0], ["Al", "4h", 0.1728, 0.7086, 0.5], ["Sb", "4g", 0.1606, 0.8139, 0], ["Sb", "4h", 0.014, 0.402, 0.5], ["Sb", "4h", 0.1592, 0.0953, 0.5]]}}, "notes_on_the_results": {"notes": ["With a gap as narrow as this crystal's, r²SCAN+rVV10 can put the wrong valley lowest, as it does in Ge.", "Another structure of this formula, one from the Materials Project in space group Pnma, lies 2 meV per atom above the crystal, which counts as a tie, and has nearly the same volume.", "The relaxed crystal is itself among the listed phases, one built by analogy with a form of Sr₅In₂Sb₆.", "No moments survive from a start with parallel spins.", "The band gap is direct, at a point near k = (0, 0.46, 0). Here k is in the reciprocal axes of the conventional cell.", "Spin–orbit coupling changes the gap by at most a third, and on average narrows the direct gaps by under a third of the least one, so the bands are taken not to be inverted by it. Its band edges weren't searched for again with spin–orbit coupling, so its gap with that may be too wide.", "In r²SCAN+rVV10, a gap as narrow as this crystal's is often half the real one, or less."], "on_the_method": {"known_error": "On compounds with a large volume per atom in our tests, it missed measured formation enthalpies by 0.06 eV per atom and volumes by 1.7% on average. Its competing phases and elements may have used any of our builds. Put on one zero, their energies agreed within 0.13 meV per atom in nine of ten, but about one magnetic run in fifty ended in another state."}}, "run_times": {"relaxation_and_ground_state": ["The learned potential PET-MAD, first guess at the structure, which DFT may not use (26 atoms): 10 s on 4 vCPUs (AMD EPYC).", "r²SCAN+rVV10 single point, 2 runs (26 atoms): 17 s (60 k-points) and 23 s (12 k-points, spin-polarised) on 16 vCPUs (Intel Xeon).", "r²SCAN+rVV10 single point (26 atoms, 20 k-points): 24 s on 4 vCPUs (Intel Xeon).", "r²SCAN+rVV10 relaxation (26 atoms, 24 k-points, 7 steps): 33 s on 16 vCPUs (Intel Xeon).", "r²SCAN+rVV10 single point with band energies, 3 runs (26 atoms, 32 k-points): from 20 s (bands at 14 k-points) to 66 s (bands at 66 k-points) on 16 vCPUs (Intel Xeon), summing to 2.0 min.", "r²SCAN+rVV10+SOC single point with band energies (26 atoms, 20 k-points, bands at 12 k-points): 62 s on 16 vCPUs (Intel Xeon).", "Together these used 70 vCPU-minutes."]}}